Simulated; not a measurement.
{"formula": "PdPt2Sn4", "space_group": "C2/m", "property": "optical response and colour of a metal", "method": {"name": "r²SCAN", "program": "dft", "known_error": "In our tests on 21 metals, its reflectance near 633 nm missed the measured one by 4 percentage points in the median, but by 19 to 28 in copper, TiN and AuAl₂, and in an earlier test by 38 in VN."}, "notes": ["The spectrum is that of independent particles, without local fields or spin–orbit coupling. The free electrons' damping isn't calculated, but taken as 0.1 eV. The transitions between bands are smeared by 0.1 eV, and their lifetimes, which would smooth peaks and dips, are left out.", "A reflectance is a flat surface's at normal incidence, and the colour is that of its mirror reflection in daylight. They and ε are means over polarisations. The film is free-standing and has that mean ε, and the sunlight is AM1.5G. The sphere is far smaller than the wavelength, and a value for a range is a mean over photon energy.", "The lowest plasmon is taken as the first energy at which ε₁ rises through zero with an ε₂ under 2, or under 5 if that zero is sharp. The strongest peak of energy loss can lie far higher. Over 8 eV ε₁ often grazes zero, so the plasmon can be many eV wide, and another zero could have counted. Its energy hasn't been tested against measurement."], "caution": "The crystal's structure or ground state is in some doubt; see the notes after the results.", "structure": {"cell": {"a": 13.077, "b": 3.927, "c": 6.665, "beta": 118.17}, "sites": [["Pd", "2a", 0, 0, 0], ["Pt", "4i", 0.2514, 0, 0.2817], ["Sn", "4i", 0.1033, 0, 0.4652], ["Sn", "4i", 0.3643, 0, 0.033]], "relaxed_in": "r²SCAN", "starting_structure": "a calculated one from the Alexandria database"}, "values": {"unscreened_plasma_energy_of_free_electrons_eV": 5.41, "least_unscreened_plasma_energy_over_polarisations_eV": 4.08, "polarisation_of_plasmon_and_onset": "in the direction in which the crystal conducts best", "lowest_plasmon_eV": 14.92, "interband_onset_eV": null, "reflectance_percent": {"450 nm": 54, "550 nm": 61, "633 nm": 62, "650 nm": 62}, "permittivity_at_633_nm": {"ε1": -5.5, "ε2": 21}, "interband_ε2": {"0.5 eV": 70, "0.75 eV": 55, "1 eV": 36, "1.25 eV": 29, "1.5 eV": 25, "2 eV": 21, "3 eV": 14, "5 eV": 7.3}, "plasmonic_quality_−ε1/ε2_at_633_nm": 0.26, "colour_CIELAB": {"L*": 82, "a*": -2, "b*": 5, "C*": 6}, "sunlight_absorbed_by_an_opaque_piece_percent": 35, "daylight_through_a_10_nm_film_percent": 22, "width_of_hyperbolic_range_eV": 0.0, "absorption_of_a_small_sphere_in_water_um2_per_um3": {"400 to 700 nm": 15, "700 to 1350 nm": 4.3}, "mean_interband_ε2_from_800_to_2500_nm": 42}, "ground_state": {"method": "r²SCAN", "program": "dft", "energy_above_hull_meV_per_atom": 41, "magnetic_order": "none"}, "notes_on_the_results": {"notes": ["The free electrons' plasma energy is 5.41 eV (6.3 along b, 5.6 at 20° from c and 4.1 at 48° from a). The plasmon is given for light polarised in the direction in which the crystal conducts best. With the transitions between bands, the lowest plasmon lies at 14.92 eV, where that polarisation's ε₁ rises through zero and ε₂, with the free electrons' part, is 1.1.", "Up to 8 eV, the mean ε₂ of the transitions between bands has a local peak of 72 at 0.6 eV. For light polarised in the direction in which the crystal conducts best, the ε₂ of the transitions between bands is already over 1 at 0.3 eV, the lowest energy that is looked at, so no onset is given. A clear window, in which it stays under 1 just above the plasmon, is looked for only where the plasmon lies under 5 eV.", "At 633 nm, by axis, ε is −13 + 17i along b, −7.6 + 23i at 15° from c and 4.2 + 23i at 43° from a. Depending on the polarisation, the reflectance runs from 53 to 69%, a contrast of 16 points.", "The absorption of a small sphere of it in water has no strong, clear peak between 0.5 and 5 eV, but rises to 75 μm² per μm³ by 5 eV. The sphere's plasmon needs ε₁ near −3.5 and a small ε₂.", "From 1.02 eV to 2.40 eV, ε₁ is negative for one polarisation and positive for another, and that is the widest of several such stretches. But to count as hyperbolic it has to be larger in size than ε₂ in both, and no such range is 0.05 eV wide. Within that stretch it comes nearest at 1.76 eV, where ε is −16 + 21i along b and 6.4 + 23i nearly perpendicular to the bc plane.", "The remaining notes are on the crystal's structure and ground state.", "The crystal's relaxation began in space group P-1 with 7 atoms in the primitive cell, and ended within 0.03 Å of the higher symmetry of space group C2/m.", "Another structure of this formula, one from Alexandria in space group R-3m, lies 34 meV per atom below the crystal."]}, "run_times": {"this_property": ["r²SCAN single point with independent-particle optics (7 atoms, 432 k-points, 216-point k-mesh for the optics, 117 bands, k·p interpolation between the k-points): 89 s on 16 vCPUs (Intel Xeon)."]}}